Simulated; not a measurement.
{"formula": "Mo3Mn8Ir", "space_group": "P3m1", "property": "magnetic moments under pressure", "method": {"name": "r²SCAN, from cells of slightly less and more volume with the shape and atoms relaxed, at 0 K", "program": "dft", "known_error": "In our tests of r²SCAN on three strongly magnetic metals, the net moment's fall with pressure was within 12% of the measured one in two of them, but three times too small in YFe₂, and in 29 crystals whose d ln m/d ln V was 1 or more, another meta-GGA found no magnetic order in half, and typically differed by a factor of two in the rest."}, "notes": ["r²SCAN can give V, Cr or Mn moments that are too large, or that the real metal lacks, and may then make it far too soft. In one test, on ten metals in which a third or more of the atoms were of those elements and had at least 1 μB, three bulk moduli were 24 to 43% below the measured ones, and the rest within 18%.", "The values leave out spin–orbit coupling.", "The remaining notes are on the crystal's structure and ground state.", "r²SCAN can give a metal moments that are too large, or that the real one lacks, and can choose the wrong order."], "caution": "Some of these results are doubtful; see the notes after them.", "values": {"log_moment_slope_with_log_volume": 2.31, "hydrostatic_bulk_modulus_GPa": 126}, "structure": {"cell": {"a": 4.834, "c": 7.817}, "sites": [["Mo", "1a", 0, 0, 0], ["Mo", "1a", 0, 0, 0.3515], ["Mo", "1b", "1/3", "2/3", 0.4961], ["Mn", "1c", "2/3", "1/3", 0.4253], ["Mn", "1c", "2/3", "1/3", 0.9259], ["Mn", "3d", 0.4933, 0.5067, 0.1754], ["Mn", "3d", 0.8401, 0.1599, 0.6768], ["Ir", "1b", "1/3", "2/3", 0.8577]], "relaxed_in": "r²SCAN", "starting_structure": "a calculated one from the Alexandria database"}, "ground_state": {"method": "r²SCAN", "program": "dft", "energy_above_hull_meV_per_atom": 164, "magnetic_order": "antiferromagnetic"}, "notes_on_the_results": {"notes": ["With 2% less and more volume (steps of 0.02 in ln V), and the shape and atoms relaxed, in the same magnetic order, the pressure changes by +2.76 and −2.27 GPa, which is a bulk modulus of 126 GPa. Each 1% of volume changes a by 0.37% and c by 0.25%.", "The integral of the spin density's size, which is 2.01 μB per atom, changes by −4.57% when squeezed and by +4.68% when stretched, so d ln m/d ln V is 2.31.", "Its elastic constants didn't settle whether the structure is mechanically stable, and these results are for it with its symmetry kept.", "The remaining notes are on the crystal's structure and ground state.", "A non-collinear magnetic order, of which none was calculated, is likely to be lower.", "In its magnetic order, a distortion strains the crystal by up to 0.3% and shifts atoms by up to 0.05 Å, which is averaged out in the structure that is given."]}, "run_times": {"this_property": ["r²SCAN relaxation in a fixed cell, 9 runs (24 atoms, 294 k-points, spin-polarised): from 2.6 min (3 steps) to 7.8 min (5 steps) on 16 vCPUs, summing to 47 min."]}}